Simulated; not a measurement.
{"formula": "GaAs", "space_group": "F-43m", "property": "point defect", "of": {"defect": "interstitial Cl"}, "method": {"name": "r²SCAN supercell at one k-point, searched from several starting structures in PBEsol, corrected for its size, and set against HSE06's band edges, with the energies of the states that are stable or nearly so from a larger supercell of 128 atoms", "program": "VASP 6.6.1, with our DFT code for the band edges and the permittivity, and pydefect 0.10.1 for the correction", "known_error": "This sort of defect wasn't checked systematically, but donors' levels deeper than 0.1 eV were 0.4 eV from measured ones on average, and anion vacancies' 0.6 eV; formation energies were 0.5 eV off for Schottky and Frenkel pairs, nearly all in halides, and a like calculation of neutral oxygen vacancies was 0.8 eV off; those tests had no larger supercell."}, "notes": ["Charges from +1 to −1 were calculated, in a supercell of 54 atoms whose images lie 12.0 Å apart. There, at one mean-value k-point, away from Γ, VASP relaxed eleven defect structures with PBEsol, and then, with r²SCAN, the best at each charge that the defect held. A relaxation stops, often at its first step in the second functional, once it is predicted to gain under 4 meV more in the first or 8 meV in the second, and that gain is counted. One that runs out of steps may have up to 50 meV left. The size correction (after Kumagai and Oba) uses a static permittivity of 13.6.", "Cl₂ is taken as no richer than at 1000 K and 1 bar, and all else is at 0 K.", "Only its likeliest places were calculated, so a lower one may have been missed. Only the nearest neighbours are listed, so longer bonds may be left out."], "values": {"host_band_gap_eV": 1.35, "stable_charges": [1, -1], "transition_levels": [{"charges": "+1/-1", "above_valence_band_eV": 0.95, "below_conduction_band_eV": 0.41}], "formation_energy_with_fermi_level_at_valence_band_top_eV": {"+1": 2.69, "-1": 4.58}, "formation_energy_with_fermi_level_in_mid_gap_eV": 3.36, "growth_for_these_energies": {"favours_the_defect": "most", "chemical_potentials_from_elements_at_0_K_eV": {"Cl": -1.45}, "in_equilibrium_with": ["elemental As", "solid GaCl₃ from the Materials Project"]}}, "structure": {"cell": {"a": 5.666}, "sites": [["Ga", "4a", 0, 0, 0], ["As", "4c", 0.25, 0.25, 0.25]], "relaxed_in": "r²SCAN", "starting_structure": "a measured one from the Crystallography Open Database"}, "ground_state": {"method": "r²SCAN", "program": "our DFT code", "energy_above_hull_meV_per_atom": 0, "magnetic_order": "none"}, "notes_on_the_results": {"notes": ["Aligned by the mean electrostatic potential, HSE06's valence-band top lies 0.16 eV below r²SCAN's, and its conduction-band bottom 0.25 eV above r²SCAN's, whose gap is 0.94 eV with the supercell's settings. Unless it is said below, a deep level stays put while those edges move, so its depth changes by that edge's shift.", "With r²SCAN, VASP also relaxed the states that are stable or nearly so in a larger supercell, of 128 atoms whose images lie 16.0 Å apart, and corrected them likewise. That changed their energies by +0.41 eV at +1, +0.25 eV at 0 and −0.16 eV at −1. The results include those changes, while the structures and any other state's energy are the first cell's. Counting from the valence-band top, the first cell alone gave (+1/−1) at 1.23 eV. A still larger cell might move (+1/−1) and the formation energy by up to as much again, either way.", "The level (+1/−1) takes more than one electron at once (negative U), and there the charge 0 lies 0.40 eV higher by a hydrogen-like estimate.", "At a charge of −1, it has 4 Ga at 2.45 to 2.50 Å and 6 As at 2.96 Å. At a charge of +1, it has 1 Ga at 2.25 Å and 1 As at 2.36 Å, and one As atom has moved 0.9 Å away from it.", "From its element at 0 K, whatever else that would form, it costs 1.45 eV less.", "The functionals r²SCAN, HSE06 and DD-RSH-CAM agree that this defect can turn positive (a donor level) or negative (an acceptor level), and that it is stable at a charge of +1 and −1. A level counts here however deep it is, and needn't dope the crystal. The one level that can be compared is (+1/−1): r²SCAN, HSE06 and DD-RSH-CAM put it 70%, 79% and 69% of the way up their gaps, and differ by 10% of the gap. These results aren't independent: each hybrid starts from r²SCAN's structures and spins and tries no other charge, and r²SCAN takes HSE06's band edges.", "Across a series of dopants between the atoms in this crystal, r²SCAN, HSE06 and DD-RSH-CAM mostly agree on the trend of the levels that all three give as values. Among 16 dopants, 66 pairs of those levels have the same charges and lie at least 5% of the gap apart in some functional, and all three put 65 of these pairs in the same order. That leaves out any level that one of them doesn't settle, on which they may agree less. On whether a dopant can turn positive, negative, both or neither anywhere in the gap, they agree for 18 of the 18 whose stable charges all three give.", "The remaining notes are on the crystal's structure and ground state.", "At its size, the gap in r²SCAN is typically 20 to 40% too narrow, by our tests, and can be under half the real one."]}, "run_times": {"this_property": ["Our DFT code, r²SCAN single point (2 atoms, 6×6×6 k-mesh): 3 s on 4 vCPUs (AMD EPYC).", "Our DFT code, HSE06 single point with band energies (2 atoms, 7×7×7 k-mesh, bands at 1 k-point): 8 s on 16 vCPUs (AMD EPYC).", "Our DFT code, r²SCAN single point with band energies (2 atoms, 7×7×7 k-mesh, bands at 4 k-points): 4 s on 4 vCPUs (AMD EPYC).", "Our DFT code, r²SCAN DFPT Γ-point phonons, permittivity and Born charges with their ground state (2 atoms, 8×8×8 k-mesh, further k-points of its own for the field's response): 16 s on 4 vCPUs (Intel Xeon).", "pydefect, finite-size charge corrections, 16 runs: 2 to 3 s each on 4 vCPUs (AMD EPYC), summing to 42 s.", "Its runs, timed or not, include those on the perfect crystal, and any on an element, but not those behind its hull of competing phases."]}}